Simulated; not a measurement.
{"formula": "Hf2VFe3", "space_group": "R-3m", "property": "surface energy and work function", "of": {"face": "(0 1 -1 2)", "terminations": ["Hf, with 2 Fe at 0.89 Å beneath it as cut", "VFe, with Hf at 0.89 Å beneath it as cut"]}, "method": {"name": "r²SCAN on a slab", "program": "dft", "known_error": "In our r²SCAN tests on four faces of Fe and Ni, work functions were 0.25 to 1.0 eV too low, and Fe's mean surface energy matched measurement; other magnets' are untested."}, "notes": ["The slab was started in the crystal's magnetic order, and no other was tried at the face.", "The surface stress is rough: in our test on one face of a metal, it went from 0.8 to 1.9 N/m with the mesh and the thickness.", "The moments are sizes, for each element's outermost atoms, however deep those lie. Each is within a sphere whose radius is about 0.4 of its atom's shortest bond, so a change in that bond at the face changes the value by that alone.", "The cut breaks 27.8 Hf–Fe (2.93 to 2.94 Å), 11.9 Hf–V (2.95 Å), 8.0 Fe–Fe (2.52 Å), 8.0 Hf–Hf (3.05 to 3.08 Å) and 8.0 V–Fe (2.50 Å) bonds per nm², for the two new faces together.", "The slab's two sides differ, so its energy and stress are their means, and any pair of numbers is in the order of the terminations.", "The slab is bare and stoichiometric. A learned potential (PET-OMat) chose its cut and starting positions, from which r²SCAN relaxed it, with its middle held. A reconstruction may have been missed, and no other thickness was tried.", "The values leave out spin–orbit coupling.", "The remaining notes are on the crystal's structure and ground state.", "r²SCAN puts the magnetic metals Cr, Fe and Co too low in energy beside many of their compounds, so one that has been made can seem unstable, most of all where that element is among its competing phases.", "r²SCAN can give a metal moments that are too large, or that the real one lacks, and can choose the wrong order."], "structure": {"cell": {"a": 5.034, "c": 12.189}, "sites": [["Hf", "6c", 0, 0, 0.375], ["V", "3a", 0, 0, 0], ["Fe", "9d", 0.5, 0, 0.5]], "relaxed_in": "r²SCAN", "starting_structure": "a calculated one from the Alexandria database", "slab": {"atoms": 18, "thickness_A": 10.6, "surface_cell": {"a": 5.0, "b": 5.03, "gamma": 90.0}}}, "values": {"mean_surface_energy_J_per_m2": 2.66, "work_function_eV": [3.43, 3.98], "mean_tensile_surface_stress_averaged_over_directions_N_per_m": 1.5, "outer_atoms_move_out_from_slab_middle_A": [{"Hf": -0.15}, {"Fe": -0.23, "V": 0.01}], "moment_within_spheres_of_topmost_atoms_μB": [{"Hf": 0.42, "Fe": 2.67, "V": 1.06}, {"Hf": 0.32, "Fe": 2.47, "V": 2.14}], "their_moment_within_spheres_in_the_crystal_μB": [{"Hf": 0.34, "Fe": 2.3, "V": 1.18}, {"Hf": 0.34, "Fe": 2.3, "V": 1.18}]}, "ground_state": {"method": "r²SCAN", "program": "dft", "energy_above_hull_meV_per_atom": 10, "magnetic_order": "ferrimagnetic"}, "notes_on_the_results": {"notes": ["Another cut of this face gives 2.63 J/m²."]}, "run_times": {"this_property": ["The learned potential PET-OMat, first guess at the structure, which DFT may not use (6 atoms): 14 s on 4 vCPUs (Intel Xeon).", "The learned potential PET-OMat, screening and relaxations of candidate slabs, 4 runs (at most 96 atoms): from 43 s (1 face) to 2.8 min (12 faces) on 16 vCPUs (Intel Xeon), summing to 5.1 min.", "r²SCAN relaxation in a fixed cell, 5 runs (spin-polarised, cell with vacuum): from 54 s (18 atoms, 64 k-points, 7 steps) to 3.4 min (36 atoms, 32 k-points, 6 steps) on 16 vCPUs (AMD EPYC), summing to 9.5 min.", "r²SCAN single point, 10 runs (spin-polarised): from 33 s (6 atoms, 1,936 k-points) to 3.8 min (36 atoms, 66 k-points, cell with vacuum) on 16 vCPUs (AMD EPYC), summing to 15 min.", "Together these used 8.0 vCPU-hours.", "These runs were for 5 cuts of its faces together."]}}